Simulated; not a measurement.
{"formula": "LaAgSb2", "space_group": "P4/nmm", "property": "relaxed structure and ground state", "method": {"name": "rev-vdW-DF2", "program": "VASP 6.6.1", "in_general": "The crystal is relaxed with density functional theory in VASP, a plane-wave PAW code, using rev-vdW-DF2, a nonlocal van der Waals functional, with spin. DFT starts from a learned potential's guess (PET-MAD or PET-OMat) where that lies near the starting structure, and from the starting structure too where the guess goes far. A few collinear magnetic orders are tried wherever a moment survives, and the relaxation keeps the starting symmetry unless such an order lowers it. All this is at 0 K, for perfectly ordered crystals, without zero-point energy, spin–orbit coupling or a Hubbard U. VASP gives the energies, forces and stresses, and our own optimiser moves the atoms and the cell, with the stress corrected for the finite cutoff."}, "values": {"volume_Å3_per_atom": 26.32, "density_g_per_cm3": 7.73, "formation_energy_eV_per_atom": -0.755, "band_gap_eV": 0.0, "magnetic_order": "none"}, "structure": {"origin_choice": 2, "cell": {"a": 4.419, "c": 10.783}, "sites": [["La", "2c", 0.25, 0.25, 0.259], ["Ag", "2a", 0.75, 0.25, 0], ["Sb", "2b", 0.75, 0.25, 0.5], ["Sb", "2c", 0.25, 0.25, 0.8283]], "relaxed_in": "rev-vdW-DF2", "starting_structure": "a calculated one from the Materials Project", "before_relaxation": {"space_group": "P4/nmm", "origin_choice": 2, "cell": {"a": 4.403, "c": 11.067}, "sites": [["La", "2c", 0.25, 0.25, 0.263], ["Ag", "2a", 0.75, 0.25, 0], ["Sb", "2b", 0.75, 0.25, 0.5], ["Sb", "2c", 0.25, 0.25, 0.8333]]}}, "notes_on_the_results": {"notes": ["Relaxed LaAgSb₂: space group P4/nmm, 8 atoms in the primitive cell, 26.32 Å³ per atom, 7.73 g/cm³", "Neighbours: La has 8 Sb (4 at 3.26 and 4 at 3.41 Å) and 4 Ag at 3.56 Å [distorted cuboctahedron]. Ag has 4 Sb at 2.88 Å, 4 Ag at 3.12 Å and 4 La at 3.56 Å. Sb1 has 4 Sb at 3.12 Å and 4 La at 3.41 Å. Sb2 has 4 Ag at 2.88 Å and 4 La at 3.26 Å.", "Formation energy: −0.755 eV per atom, from double hcp La (space group P6_3/mmc), fcc Ag (space group Fm-3m) and rhombohedral Sb (space group R-3m).", "Magnetism: no moments. No lower state came from starting with parallel spins.", "Band gap (rev-vdW-DF2): none, so it is a metal. Its electrons could fill whole bands, but these overlap the next by at least 0.71 eV. The density of states at the Fermi level, averaged over about 0.1 eV, is 0.26 per eV per atom."]}, "run_times": {"this_calculation": ["VASP, rev-vdW-DF2 single point, 4 runs (8 atoms): from 81 s (32 k-points, spin-polarised, light settings) to 4.2 min (256 k-points) on 16 vCPUs (AMD EPYC), summing to 9.1 min.", "The learned potential PET-OMat, finite-difference Hessian to precondition DFT's relaxation, 2 runs (8 atoms): 10 to 11 s each on 4 vCPUs (Intel Xeon).", "VASP, rev-vdW-DF2 relaxation, 2 runs (8 atoms, 4 steps): 4.9 min (100 k-points) and 8.3 min (256 k-points) on 16 vCPUs (AMD EPYC).", "VASP, rev-vdW-DF2 single point with band energies (8 atoms, 256 k-points, bands at 78 k-points): 6.9 min on 16 vCPUs (AMD EPYC).", "Together these used 7.8 vCPU-hours."]}}